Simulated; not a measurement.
{"formula": "Cu2ZnSn0.125Ge0.875S4", "space_group": "I-4", "property": "random alloy", "of": {"alloy": "Cu2ZnSn1-xGexS4", "x": 0.875}, "method": {"name": "r²SCAN on a special quasirandom cell of 128 atoms, at 0 K and without the entropy of mixing; the gap is HSE06's without spin–orbit coupling, self-consistent on one k-point, plus what a dense mesh adds in the end members, and with degenerate band edges averaged", "program": "The DFT code, and icet 4.0 for the arrangement", "known_error": "In our tests on 80 compounds of Cu or Ag, HSE06 missed the measured gap by 0.35 eV on average, and was usually too narrow."}, "notes": ["In our tests two codes' mixing energies differed by up to 1.3 meV per atom, which here would be 0.10 eV in the interaction parameter.", "The cell holds only 2 Sn atoms, so it is a rough stand-in for a random alloy, above all for the bowing.", "The distances are means over each shared site's 4 nearest atoms.", "The formation energy is relative to fcc Cu, hcp Zn, diamond Ge, grey Sn and orthorhombic S₈.", "Coordinates of k are in the reciprocal axes of the conventional cell."], "structure": {"cell": {"a": 5.32, "c": 10.566}, "sites": [["Cu", "2a", 0, 0, 0], ["Cu", "2c", 0, 0.5, 0.25], ["Zn", "2b", 0, 0, 0.5], [{"Sn": 0.125, "Ge": 0.875}, "2d", 0, 0.5, 0.75], ["S", "8g", 0.2557, 0.2518, 0.3737]], "relaxed_in": "r²SCAN", "starting_structure": "one between the relaxed Cu2ZnSnS4 and Cu2ZnGeS4, both begun in the structure of Cu2ZnSnS4, which is a measured one from the Crystallography Open Database"}, "values": {"band_gap_eV": 1.81, "band_gap_with_spin_orbit_eV": 1.8, "gap_type": "direct", "valence_top_at": "Γ", "conduction_bottom_at": "Γ", "gaps_to_the_conduction_edge_at_other_points_eV": {"zone-boundary point k = (0.5, 0.5, 0)": 2.0}, "bowing_at_this_x_eV": 0.24, "end_members_gaps_in_this_structure_eV": {"Cu2ZnSnS4": 1.31, "Cu2ZnGeS4": 1.91}, "mixing_energy_meV_per_atom": 1.3, "interaction_parameter_eV_per_shared_site": 0.095, "formation_energy_eV_per_atom": -0.566, "density_g_per_cm3": 4.43, "volume_Å3_per_atom": 18.69, "volume_above_vegards_law_percent": 0.0, "mean_nearest_neighbour_distances_Å": {"Sn–S": 2.42, "Ge–S": 2.26}}, "ground_state": {"method": "r²SCAN", "program": "dft", "energy_above_hull_meV_per_atom": 3}, "notes_on_the_results": {"notes": ["The structure is the supercell's average, in Cu2ZnSnS4's symmetry, and the atoms lie up to 0.15 Å from its sites. A learned potential took the relaxation's first steps, and DFT finished it."]}, "run_times": {"this_property": ["r²SCAN single point, 4 runs (8 atoms): from 7 s (75 k-points, spin-polarised) to 12 s (245 k-points) on 4 vCPUs, summing to 35 s.", "r²SCAN relaxation (8 atoms, 128 k-points, 4 steps): 16 s on 4 vCPUs (Intel Xeon Platinum 8488C).", "r²SCAN single point with band energies, 2 runs (8 atoms, 128 k-points): 10 s (bands at 3 k-points) and 25 s (bands at 126 k-points) on 4 vCPUs (AMD EPYC).", "r²SCAN+SOC single point with band energies (8 atoms, 75 k-points, bands at 8 k-points): 20 s on 4 vCPUs (AMD EPYC).", "The learned potential PET-MAD, first guess at the structure, which DFT may not use (8 atoms): 12 s on 4 vCPUs (AMD EPYC).", "r²SCAN single point, 4 runs (8 atoms): from 11 s (75 k-points, spin-polarised) to 17 s (128 k-points) on 4 vCPUs (AMD EPYC), summing to 54 s.", "r²SCAN relaxation (8 atoms, 75 k-points, 5 steps): 10 s on 4 vCPUs (AMD EPYC).", "r²SCAN relaxation (128 atoms, 2×2×2 k-mesh, 4 steps): 2.1 min on 16 vCPUs (AMD EPYC).", "r²SCAN single point with band energies, 4 runs (8 atoms): from 6 s (75 k-points, bands at 3 k-points) to 15 s (75 k-points, bands at 80 k-points) on 4 vCPUs (AMD EPYC), summing to 35 s.", "r²SCAN single point with band energies (128 atoms, 1 k-point, bands at 2 k-points): 31 s on 16 vCPUs (AMD EPYC).", "The learned potential PET-MAD, relaxations of the shaken end members, with the choice of their supercell (128 atoms): 69 s on 4 vCPUs (AMD EPYC).", "HSE06 single point with band energies, 4 runs (8 atoms, bands at 2 k-points): from 15 s (16 k-points) to 22 s (5×5×5 k-mesh) on 16 vCPUs (AMD EPYC), summing to 73 s.", "icet and the learned potential PET-MAD, search for a special quasirandom structure, and its relaxation to start DFT from (128 atoms): 46 s on 4 vCPUs (AMD EPYC).", "r²SCAN+SOC single point with band energies, 2 runs (8 atoms, 16 k-points, bands at 2 k-points): 17 to 19 s each on 4 vCPUs (AMD EPYC).", "HSE06 single point with unfolded bands (128 atoms, 1 k-point, bands at 2 k-points): 41 min on 32 vCPUs (AMD EPYC).", "Together these used 23 vCPU-hours.", "Of these, the runs added for a random alloy's supercell (methods run: r²SCAN, a learned potential, HSE06, r²SCAN+SOC) used 23 vCPU-hours.", "A calculation may also rest on runs that weren't added for it.", "Its runs, timed or not, include those on its pure end members."]}}